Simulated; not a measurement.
{"formula": "Hf3NiAl3Ge2", "space_group": "P-62m", "property": "relaxed structure and formation energy", "method": {"name": "r²SCAN", "program": "dft", "known_error": "On alloys and other crystals with few anions or none in our tests, it missed measured formation enthalpies by 0.05 eV per atom and volumes by 1.5% on average. Its competing phases and elements may have used any of our builds. Put on one zero, their energies agreed within 0.13 meV per atom in nine of ten, but about one magnetic run in fifty ended in another state."}, "notes": ["A learned potential took the relaxation's first steps, and DFT finished it. No distortion of lower symmetry was looked for, except any that an order of spins or orbitals brings, so the crystal may be unstable against one.", "The values with spin–orbit coupling rest on a further run, with no atom moved. All the others leave it out.", "The hull is built from a list of measured and predicted phases of these elements, in the same method. Most of those were relaxed by a learned potential and then loosely by DFT, which in a few left the potential's cell as it was.", "In our tests the cohesive energies of 22 transition metals missed by 0.4 eV per atom on average, and a compound carries its elements' errors in proportion.", "The states at the Fermi level are averaged over about 0.1 eV.", "Our list of phases has no other structure of this formula, so none was compared."], "values": {"formation_energy_eV_per_atom": -0.619, "energy_above_hull_meV_per_atom": 38, "cohesive_energy_eV_per_atom": 5.32, "band_gap_eV": 0.0, "states_at_fermi_level_per_eV_per_atom": 0.4, "unenhanced_sommerfeld_coefficient_mJ_per_K2_per_mol_of_atoms": 0.94, "density_g_per_cm3": 9.21, "volume_Å3_per_atom": 16.44, "magnetic_order": "none", "formation_energy_with_spin_orbit_eV_per_atom": -0.62, "band_gap_with_spin_orbit_eV": 0.0, "states_at_fermi_level_with_spin_orbit_per_eV_per_atom": 0.43, "dimensions_of_bonding": 3, "is_polar": false, "nearest_neighbours_Å": {"Ni–Al": 2.47, "Al–Ge": 2.63, "Hf–Ni": 2.63}, "neighbours": {"Hf": "1 Ni at 2.63 Å, 4 Ge at 2.81 Å, 6 Al (4 at 2.97 and 2 at 3.14 Å) and 4 Hf at 3.58 Å", "Ni": "6 Al at 2.47 Å and 3 Hf at 2.63 Å", "Al": "2 Ni at 2.47 Å, 2 Ge at 2.63 Å, 2 Al at 2.73 Å and 6 Hf (4 at 2.97 and 2 at 3.14 Å)", "Ge": "3 Al at 2.63 Å and 6 Hf at 2.81 Å"}, "shortest_distances_of_other_pairs_Å": {"Ni–Ni": 3.8, "Ge–Ge": 3.8}, "lowest_mixture_of_other_formulas": [{"formula": "Hf5Ge4", "space_group": "Pnma", "share_of_atoms": 0.5, "formation_energy_eV_per_atom": -0.763, "structure_is_from": "the Materials Project"}, {"formula": "Ni2Al3", "space_group": "P-3m1", "share_of_atoms": 0.278, "formation_energy_eV_per_atom": -0.64, "structure_is_from": "the Materials Project"}, {"formula": "HfAl3", "space_group": "I4/mmm", "share_of_atoms": 0.222, "formation_energy_eV_per_atom": -0.439, "structure_is_from": "the Materials Project"}], "energy_above_that_mixture_meV_per_atom": 38}, "structure": {"cell": {"a": 6.706, "c": 3.8}, "sites": [["Hf", "3f", 0.3915, 0, 0], ["Ni", "1a", 0, 0, 0], ["Al", "3g", 0.765, 0, 0.5], ["Ge", "2d", "1/3", "2/3", 0.5]], "relaxed_in": "r²SCAN", "before_relaxation": {"source": "a calculated one from the Alexandria database", "space_group": "P-62m", "cell": {"a": 6.747, "c": 3.822}, "sites": [["Hf", "3f", 0.3923, 0, 0], ["Ni", "1a", 0, 0, 0], ["Al", "3g", 0.7646, 0, 0.5], ["Ge", "2d", "1/3", "2/3", 0.5]]}}, "notes_on_the_results": {"notes": ["The formation energy is relative to hcp Hf, ferromagnetic fcc Ni, fcc Al and diamond Ge.", "No lower state came from starting with parallel or opposed spins."]}, "run_times": {"relaxation_and_ground_state": ["The learned potential PET-OMat, first guess at the structure, which DFT may not use (9 atoms): 7 s on 4 vCPUs (Intel Xeon).", "r²SCAN single point, 10 runs: from 12 s (9 atoms, 243 k-points, light settings) to 44 s (18 atoms, 135 k-points, spin-polarised, light settings) on 4 vCPUs (AMD EPYC), summing to 3.2 min.", "r²SCAN single point, 2 runs (18 atoms, spin-polarised, light settings): 26 s (180 k-points) and 35 s (162 k-points) on 16 vCPUs (AMD EPYC).", "r²SCAN relaxation (9 atoms, 360 k-points, 5 steps): 29 s on 4 vCPUs (AMD EPYC).", "r²SCAN single point with band energies (9 atoms, 396 k-points, bands at 144 k-points): 11 s on 16 vCPUs (AMD EPYC).", "r²SCAN single point with density of states (9 atoms, 200 k-points, 1,600-point k-mesh for the density of states): 25 s on 4 vCPUs (AMD EPYC).", "r²SCAN+SOC single point with density of states (9 atoms, 200 k-points, 1,600-point k-mesh for the density of states): 28 s on 16 vCPUs (AMD EPYC).", "Together these used 44 vCPU-minutes."]}}